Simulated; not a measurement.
{"formula": "Ag2GaSe2S", "space_group": "Cc", "property": "Bader charges", "method": {"name": "r²SCAN, with Bader's analysis of the density", "program": "our DFT code", "known_error": "In our tests on over 100 crystals, our DFT code's and VASP's mean charges of an element differed by 0.01 e in the median, and by about 0.3 e at most, in perchlorates, where our DFT code's match a calculation with all the electrons."}, "notes": ["Sites are numbered by element in the order of the structure's list, and are given only where an element's atoms differ by 0.05 e or more.", "A Bader charge is not an oxidation state: in a salt it's usually smaller, and in an alloy it also counts how the atoms share the space.", "Our own script averages the atoms' charges, and gives any maximum of the density on a bond between two like atoms of a non-metal or metalloid to those atoms.", "Electrons between the atoms, as in an electride, count as an atom's unless the density has a maximum there."], "structure": {"cell": {"a": 7.04, "b": 12.488, "c": 6.961, "beta": 108.82}, "sites": [["Ag", "4a", 0, 0.0794, 0], ["Ag", "4a", 0.0125, 0.2458, 0.5153], ["Ga", "4a", 0.0356, 0.4198, 0.0234], ["Se", "4a", 0.401, 0.0742, 0.1524], ["Se", "4a", 0.4018, 0.2397, 0.6253], ["S", "4a", 0.374, 0.4171, 0.1255]], "relaxed_in": "r²SCAN", "starting_structure": "a calculated one from the Open Quantum Materials Database"}, "values": {"mean_charges_e": {"Ag": 0.41, "Ga": 1.13, "Se": -0.61, "S": -0.74}, "charges_of_unlike_sites_e": {"Se1": -0.68, "Se2": -0.55}, "mean_basin_volumes_Å3": {"Ag": 22.3, "Ga": 14.3, "Se": 30.2, "S": 25.7}}, "ground_state": {"method": "r²SCAN", "program": "our DFT code", "energy_above_hull_meV_per_atom": 78, "magnetic_order": "none"}, "run_times": {"this_property": ["Our DFT code, r²SCAN single point with Bader charges (12 atoms, 288 k-points): 33 s on 16 vCPUs (AMD EPYC)."]}}